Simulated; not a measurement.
{"formula": "BaAgAuSe2", "space_group": "Cmme", "property": "band gap under pressure", "method": {"name": "r²SCAN+rVV10, from cells of slightly less and more volume with the shape and atoms relaxed, at 0 K", "program": "dft", "known_error": "In our tests of r²SCAN on nine mostly stiff crystals without moments, the gap's dE/d ln V was on average 1.0 eV from the measured one and its dE/dP 7 meV per GPa, though a soft crystal's error per GPa can be many times that."}, "notes": ["The slopes leave out spin–orbit coupling, which can change them.", "The remaining notes are on the crystal's structure and ground state.", "r²SCAN+rVV10 puts Cu's and Ag's filled d levels too high, so such a compound's gap is typically 0.6 to 1.1 eV too narrow, and can close."], "values": {"gap_slope_with_pressure_meV_per_GPa": -88.9, "gap_slope_with_log_volume_eV": 4.73, "least_direct_gap_slope_with_log_volume_eV": 4.14, "hydrostatic_bulk_modulus_GPa": 53.2}, "structure": {"cell": {"a": 6.044, "b": 14.517, "c": 5.725}, "sites": [["Ag", "4a", 0.25, 0, 0], ["Ba", "4g", 0, 0.25, 0.2568], ["Au", "4d", 0, 0, 0.5], ["Se", "8m", 0, 0.134, 0.7598]], "relaxed_in": "r²SCAN+rVV10", "starting_structure": "a calculated one from the Alexandria database"}, "ground_state": {"method": "r²SCAN+rVV10", "program": "dft", "energy_above_hull_meV_per_atom": 20, "band_gap_eV": 0.91, "band_gap_with_spin_orbit_eV": 0.85, "magnetic_order": "none"}, "notes_on_the_results": {"notes": ["With 2% less and more volume (steps of 0.02 in ln V), and the shape and atoms relaxed, the pressure changes by +1.12 and −1.00 GPa, which is a bulk modulus of 53.2 GPa. Each 1% of volume changes a by 0.49%, b by 0.18% and c by 0.33%.", "The r²SCAN+rVV10 gap changes by −96 meV when squeezed and by +93 meV when stretched, so dE/d ln V is 4.73 eV and dE/dP is −88.9 meV per GPa.", "The least direct gap changes by −83 meV when squeezed and by +82 meV when stretched, so its dE/d ln V is 4.14 eV and its dE/dP is −77.9 meV per GPa."]}, "run_times": {"this_property": ["r²SCAN+rVV10 relaxation in a fixed cell, 6 runs (10 atoms, 160 k-points): from 10 s (1 step) to 18 s (4 steps) on 16 vCPUs (AMD EPYC), summing to 83 s.", "r²SCAN+rVV10 single point with band energies, 2 runs (10 atoms): 25 s (120 k-points, bands at 36 k-points) and 25 s (36 k-points, bands at 48 k-points) on 4 vCPUs (AMD EPYC).", "r²SCAN+rVV10 single point with band energies (10 atoms, 90 k-points, bands at 48 k-points): 10 s on 16 vCPUs (AMD EPYC).", "Together these used 28 vCPU-minutes."]}}